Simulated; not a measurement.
{"formula": "CuAuSb2", "space_group": "Amm2", "property": "Bader charges", "method": {"name": "r²SCAN, with Bader's analysis of the density", "program": "our DFT code", "known_error": "In our tests on over 100 crystals, our DFT code's and VASP's mean charges of an element differed by 0.01 e in the median, and by about 0.3 e at most, in perchlorates, where our DFT code's match a calculation with all the electrons."}, "notes": ["Sites are numbered by element in the order of the structure's list, and are given only where an element's atoms differ by 0.05 e or more.", "A Bader charge is not an oxidation state: in a salt it's usually smaller, and in an alloy it also counts how the atoms share the space.", "Our own script averages the atoms' charges, and gives any maximum of the density on a bond between two like atoms of a non-metal or metalloid to those atoms.", "Electrons between the atoms, as in an electride, count as an atom's unless the density has a maximum there.", "The values leave out spin–orbit coupling."], "structure": {"cell": {"a": 4.622, "b": 4.955, "c": 8.118}, "sites": [["Cu", "2a", 0, 0, 0], ["Au", "2b", 0.5, 0, 0.1648], ["Sb", "2a", 0, 0, 0.3541], ["Sb", "2b", 0.5, 0, 0.827]], "relaxed_in": "r²SCAN", "starting_structure": "a calculated one from the Alexandria database"}, "values": {"mean_charges_e": {"Cu": 0.07, "Au": -0.66, "Sb": 0.29}, "charges_of_unlike_sites_e": {"Sb1": 0.22, "Sb2": 0.37}, "mean_basin_volumes_Å3": {"Cu": 15.0, "Au": 24.3, "Sb": 26.9}}, "ground_state": {"method": "r²SCAN", "program": "our DFT code", "energy_above_hull_meV_per_atom": 89, "magnetic_order": "none"}, "run_times": {"this_property": ["Our DFT code, r²SCAN single point with Bader charges (4 atoms, 2,352 k-points): 79 s on 4 vCPUs (Intel Xeon)."]}}